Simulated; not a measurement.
{"film": "amorphous La₂Si₂O₇", "guest": "K", "charge": "+1", "method": "Plane-wave PAW DFT in our DFT code, at Γ, in fixed periodic cells with one added atom of the guest. Many starts were proposed by a learned potential, and r²SCAN found every structure here, with a cutoff of 330 eV, coarse grids and a held total spin. Energies are single points at those structures, with a free spin and the program's search for lower electronic states, in r²SCAN, r²SCAN+rVV10 and PBEsol at 570 eV, and in HSE06 and DD-PBE0 at 510 eV. (The cutoffs are smooth, and the program's warnings quote their upper ends, 10% higher.) Another method may prefer another site, spin or path than r²SCAN's. DD-PBE0 is PBE0 with 1/ε∞ of exact exchange, here 0.31. A full shell with a wide gap was tested for a magnetic state only in r²SCAN. There is no spin–orbit coupling, and no thermal or zero-point term. A cell's highest filled and lowest empty Kohn–Sham levels are given where they lie at the guest, shifted for its images, which can put them outside the gap.", "cells": "The film is modelled by 6 periodic cells, with no surface, which were chosen from 8 for a low energy, a wide gap and few dangling bonds. First the learned potential PET-MAD-S 1.6 quenched them from the melt at a median rate of about 70 K/ps, with springs to keep hot anions from pairing. r²SCAN, in an earlier build of our DFT code, then aged each by keeping whichever of over 100 local disturbances lowered it, and r²SCAN+rVV10 relaxed it to zero stress. This record uses 2 of them.", "check_against_measurements": "This film and charge haven't been checked. In the method's main check, which it missed, singly charged ions' barriers in SiO₂ and As₂Se₃ were about a quarter too low. Six looser comparisons were from 56% too low to 31% too high, and four disputed or doubtful measurements were missed by factors of 2 to 9.", "known_errors": "Cells' barriers scatter by a median 21% of their mean. A missed chain leaves a barrier too high, and a missed site too low. Searched twice as hard from another seed, 11 barriers under 2.8 eV moved by a mean of 7% (37% at worst). Higher ones are usually too high: 11 moved by a mean of 12% (39% at worst), mostly downwards. The RPA, at r²SCAN's structures, differed from 113 full shells' barriers by a mean of 4%, and VASP's r²SCAN from 14 barriers by 1%. In cells four times as large, 9 barriers at charge +1 moved by a mean of 1.4%, and 3 other saddles weren't found again. Real films have rarer and deeper traps, and other defects, than a few small cells do.", "film_alone": {"atoms_in_a_cell": {"La": 20, "O": 70, "Si": 20}, "density_g_per_cm3": 4.71, "r²SCAN_permittivity_at_Γ_as_a_median_of_three_cells": {"static": 13.55, "optical": 3.24}, "gap_at_Γ_eV": {"r²SCAN": 4.78, "r²SCAN+rVV10": 4.72, "PBEsol": 4.19, "HSE06": 6.01, "DD-PBE0": 7.32}}, "definitions": "A cell's barrier is the highest top on the lowest chain of hops found that takes the guest from its lowest site to a site at least 10 Å away, and counts from the lowest site. The search, in r²SCAN, pulled the guest from the low sites in many directions, ran elastic bands between some of them, converged the saddles that mattered, and relaxed to both sides of each. The other methods were run only at the first site and r²SCAN's one or two highest tops, so they can miss their own highest. It's that atom's own barrier, with no field and no other defect. The charge is the whole cell's, and the barrier has no correction for its images. The film's strain energy is that of its atoms as they stand, with the guest taken away, over the untouched film. Its lasting change compares the last site with the first, each emptied and relaxed. Two of the film's atoms count as bonded up to 0.33 Å over their covalent radii's sum, unless both are Si, Ge, B or P and they share two or more N, O or C neighbours. A bond is listed as broken or made only if their distance also changes by over 0.5 Å, and a metal's contacts with metals, Si or Ge aren't listed.", "this_charge's_mean_energy_over_the_stablest_at_mid-gap_eV": {"r²SCAN": 0.0, "HSE06": 0.0}, "mean_barrier_eV": {"r²SCAN": 2.13, "r²SCAN+rVV10": 2.14, "PBEsol": 1.67, "HSE06": 1.97, "DD-PBE0": 1.98}, "methods_spread_percent_of_r²SCAN's": 22, "methods_agree_on_the_cells'_order": true, "rates": {"about": "log₁₀ of the rate a second of such a move, from each method's mean barrier, with an assumed prefactor of 10¹³ a second, no field, and the film and the charge unchanged. An error of 0.2 eV is 1.5 powers of ten at 400 °C.", "100 °C": {"r²SCAN": -15.8, "r²SCAN+rVV10": -15.9, "PBEsol": -9.6, "HSE06": -13.6, "DD-PBE0": -13.7, "r²SCAN's_slowest_and_fastest_cells": [-20.8, -10.7]}, "400 °C": {"r²SCAN": -2.9, "r²SCAN+rVV10": -3.0, "PBEsol": 0.5, "HSE06": -1.7, "DD-PBE0": -1.8, "r²SCAN's_slowest_and_fastest_cells": [-5.7, -0.1]}}, "by_cell": {"cell 1": {"search": "323 pulls and 14 bands met 80 sites and 24 converged saddles, in 14,159 force calls, of which the last 3,867 gained little or nothing.", "barrier_eV": {"r²SCAN": 2.5, "r²SCAN+rVV10": 2.48, "PBEsol": 1.99, "HSE06": 2.43, "DD-PBE0": 2.46, "RPA on r²SCAN's orbitals, at Γ only, with a screening cutoff of 400 eV": 2.49}, "r²SCAN": {"lowest_site": {"film's_bonds_changed": {"broken": {"La–O": 5}, "made": {"La–O": 9}}, "neighbours_Å": "O 2.49, O 2.54, O 2.59, O 2.80, O 2.92, O 2.92, O 2.94, O 3.10, O 3.22, La 3.32", "guest's_Bader_charge_e": 0.84, "cell's_moment_μB": 0, "film's_strain_energy_eV": 0.74, "atoms_within_3.6_Å_of_the_guest_xyz": "O 0.05 2.28 1.00; O -0.79 -0.35 2.39; O 1.63 -1.63 1.18; O -2.69 0.29 0.69; O 0.16 1.56 -2.46; O -0.51 -2.87 0.12; O 1.47 -0.73 -2.44; O -2.33 1.23 -1.63; Si -2.36 -0.45 2.13; O -2.55 -1.45 -1.31; Si -3.12 0.00 -0.84; Si 0.65 -2.94 1.25; La -0.51 -2.16 -2.47; Si 1.54 0.80 -2.99; Si -1.37 1.27 -2.99"}, "highest_top": {"distance_from_the_lowest_site_Å": 7.5, "film's_bonds_changed_since_then": {"broken": {"La–O": 11}, "made": {"La–O": 12, "Si–O": 1}}, "neighbours_Å": "O 2.42, O 2.50, O 2.50, O 2.60, O 2.73, La 3.08, O 3.09", "guest's_Bader_charge_e": 0.82, "cell's_moment_μB": 0, "film's_strain_energy_eV": 2.45, "atoms_within_3.6_Å_of_the_guest_xyz": "O 0.17 -1.20 -2.09; O -0.07 2.47 0.37; O 0.09 0.69 2.40; O -2.25 -0.96 0.90; O 0.18 -2.13 1.71; Si -0.48 2.13 1.91; La -1.06 -2.80 -0.70; O 2.66 0.81 -1.34; La 0.98 2.43 -1.94; O -2.09 2.18 1.90"}, "hops": [{"top_eV": 0.58, "neighbours_at_the_top_Å": "O 2.46, O 2.47, O 2.65, O 2.69, O 2.84, O 3.02, O 3.12, O 3.14", "next_site_eV": 0.04, "neighbours_there_Å": "O 2.46, O 2.53, O 2.60, O 2.79, O 2.85, O 2.87, O 3.00, La 3.39", "guest_moves_Å": 0.2, "film's_largest_move_Å": 2.6}, {"top_eV": 2.14, "neighbours_at_the_top_Å": "O 2.46, O 2.48, O 2.56, O 2.61, O 2.68, O 2.69, Si 2.73", "next_site_eV": 1.12, "neighbours_there_Å": "O 2.35, O 2.55, O 2.56, O 2.65, O 2.88, La 3.11, O 3.22, O 3.23", "guest_moves_Å": 4.7, "film's_largest_move_Å": 0.4}, {"top_eV": 1.79, "neighbours_at_the_top_Å": "O 2.38, O 2.51, O 2.54, O 2.77, O 2.85, O 2.97, La 3.02, O 3.02, O 3.22, O 3.23, O 3.29", "next_site_eV": 1.4, "neighbours_there_Å": "O 2.45, O 2.62, O 2.71, O 2.72, O 2.75, O 2.79, O 2.88, La 2.96, O 3.10, La 3.21, O 3.28", "guest_moves_Å": 4.3, "film's_largest_move_Å": 0.5, "lesser_sites_passed": 1}, {"top_eV": 2.5, "neighbours_at_the_top_Å": "O 2.42, O 2.50, O 2.50, O 2.60, O 2.73, La 3.08, O 3.09", "next_site_eV": 0.16, "neighbours_there_Å": "O 2.44, O 2.53, O 2.65, O 2.81, O 2.83, O 2.84, O 3.07", "guest_moves_Å": 6.0, "film's_largest_move_Å": 1.1}], "film's_bonds_changed_at_the_end": {"broken": {"La–O": 9}, "made": {"La–O": 8, "Si–O": 1}}, "lasting_change_in_the_film_eV": -0.21}}, "cell 2": {"search": "191 pulls and 12 bands met 49 sites and 10 converged saddles, in 5,656 force calls, of which the last 3,784 gained little or nothing.", "barrier_eV": {"r²SCAN": 1.76, "r²SCAN+rVV10": 1.8, "PBEsol": 1.34, "HSE06": 1.5, "DD-PBE0": 1.5}, "r²SCAN": {"lowest_site": {"film's_bonds_changed": {"broken": {"La–O": 2}, "made": {"La–O": 2}}, "neighbours_Å": "O 2.65, O 2.66, O 2.73, O 2.75, O 2.98, O 2.99, O 3.02, O 3.06, O 3.16, O 3.22", "guest's_Bader_charge_e": 0.85, "cell's_moment_μB": 0, "film's_strain_energy_eV": 0.93, "atoms_within_3.6_Å_of_the_guest_xyz": "O 0.21 -0.72 -2.54; O -2.26 0.30 -1.37; O 2.33 -1.39 0.32; O 0.77 1.20 2.35; O -0.49 -1.24 2.67; O -0.54 2.14 -2.01; O -1.43 2.27 1.40; O -2.43 -1.85 0.18; O 2.88 0.81 -1.01; Si 0.20 2.62 1.82; O 1.04 3.00 0.51; Si -2.11 1.84 -1.90; Si -3.22 -0.94 -0.90; Si 3.35 -0.71 -0.69; La 2.34 -0.49 2.67"}, "highest_top": {"distance_from_the_lowest_site_Å": 8.6, "film's_bonds_changed_since_then": {"broken": {"La–O": 8}, "made": {"La–O": 8, "Si–O": 1}}, "neighbours_Å": "O 2.45, O 2.51, O 2.63, O 2.68, O 2.77, O 2.88", "guest's_Bader_charge_e": 0.85, "cell's_moment_μB": 0, "film's_strain_energy_eV": 2.52, "atoms_within_3.6_Å_of_the_guest_xyz": "O -1.14 -1.43 1.63; O 0.77 2.24 -0.84; O 1.99 0.06 -1.72; O 1.32 0.60 2.26; O -1.87 1.19 1.67; O -2.60 -0.80 -0.95; Si 1.31 1.45 -2.14; O 0.00 0.96 -2.98; Si -2.06 -0.29 2.34; La 0.60 -3.11 1.47"}, "hops": [{"top_eV": 0.94, "neighbours_at_the_top_Å": "O 2.53, O 2.65, O 2.65, O 2.70, O 2.81, La 3.08, O 3.16, O 3.29", "next_site_eV": 0.52, "neighbours_there_Å": "O 2.45, O 2.48, O 2.52, O 2.66, O 2.71, O 2.74, O 3.04, La 3.16, O 3.18", "guest_moves_Å": 5.6, "film's_largest_move_Å": 0.8, "lesser_sites_passed": 2}, {"top_eV": 1.55, "neighbours_at_the_top_Å": "O 2.37, O 2.46, O 2.48, O 2.83, O 2.91, O 2.92, La 2.99, O 3.09, O 3.23", "next_site_eV": 1.34, "neighbours_there_Å": "O 2.46, O 2.46, O 2.53, O 2.61, O 2.75, O 2.77, O 3.04, La 3.21", "guest_moves_Å": 2.9, "film's_largest_move_Å": 1.1, "lesser_sites_passed": 1}, {"top_eV": 1.76, "neighbours_at_the_top_Å": "O 2.45, O 2.51, O 2.63, O 2.68, O 2.77, O 2.88", "next_site_eV": 1.55, "neighbours_there_Å": "O 2.51, O 2.54, O 2.59, O 2.78, O 2.79, O 3.13, La 3.16, O 3.20", "guest_moves_Å": 2.7, "film's_largest_move_Å": 2.0}], "film's_bonds_changed_at_the_end": {"broken": {"La–O": 9}, "made": {"La–O": 8, "Si–O": 1}}, "lasting_change_in_the_film_eV": -0.28}}}, "doubts": ["Some of these results are doubtful; see the notes after them."], "notes_on_the_results": {"doubts": ["In cell 1 a clearly lower chain goes 9.5 Å, so the barrier depends much on the distance that is asked."]}, "run_times": ["further relaxations at one charge, in r²SCAN at the searches' cutoff, in our DFT code, 2 runs (111 atoms): 1,055 to 1,212 s each on 8 vCPUs (AMD EPYC).", "a stretch of the search for hops, in r²SCAN at the searches' cutoff, in our DFT code, 4 runs (111 atoms): 1,975 to 7,895 s each on 16 vCPUs (AMD EPYC, Intel Xeon).", "bands that could complete a lower chain, in r²SCAN at the searches' cutoff, in our DFT code (111 atoms): 39 s on one H100.", "a stretch of the search for hops, in r²SCAN at the searches' cutoff, in our DFT code (111 atoms): 772 s on one H100.", "single points in r²SCAN, with the search for lower states, in our DFT code, 7 runs (110 to 111 atoms): 63 to 425 s each on 8 vCPUs (AMD EPYC, AMD EPYC 9755, Intel Xeon, Intel Xeon 6975P-C).", "single points in r²SCAN, then r²SCAN+rVV10, then PBEsol, with the search for lower states, in our DFT code, 4 runs (111 atoms): 123 to 240 s each on 8 vCPUs (AMD EPYC, AMD EPYC 9755, Intel Xeon).", "single points in HSE06, then DD-PBE0, with the search for lower states, in our DFT code, 2 runs (111 atoms): 17 s each on one H100.", "relaxations of the film with the guest taken out, in r²SCAN at the searches' cutoff, in our DFT code, 2 runs (110 atoms): 413 to 1,384 s each on 4 vCPUs (AMD EPYC 9755, Intel Xeon).", "single point with r²SCAN, then the RPA, in our DFT code, 2 runs (111 atoms): 51 to 63 s each on one H100.", "single points in HSE06, then DD-PBE0, with the search for lower states, in our DFT code, 2 runs (111 atoms): 316 to 389 s each on 16 vCPUs (AMD EPYC, AMD EPYC 9755)."]}